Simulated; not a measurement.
{"material": "amorphous Hf₇₅Ti₂₅ oxide", "nominal_atomic_percent": {"Hf": 25.0, "O": 66.67, "Ti": 8.33}, "how_its_cells_were_made": "The learned potential PET-MAD-S 1.6 cooled 6 melts of about 100 atoms (starting temperature 4100 to 4400 K) at 90 to 96 K/ps, with its pressure corrected to DFT's, to 45% of their starting temperature, and then to 300 K in a few ps. VASP, in r²SCAN+rVV10 without spin, then relaxed each glass's atoms and volume at 0 K. Springs kept the hot anions from pairing. So fast a quench leaves more disorder than a real glass has, and the composition may really crystallise or unmix.", "cell": "Number 5 of 6. One cell's values scatter about the glass's.", "atoms_in_the_cell": {"Hf": 25, "O": 68, "Ti": 9}, "structure": {"method": "A learned potential's quench, last relaxed in r²SCAN+rVV10 by our DFT code.", "cubic_cell_side_angstrom": 10.635, "positions_angstrom": {"Hf": [[5.77, 10.58, 6.24], [7.95, 0.23, 9.06], [7.94, 5.6, 4.46], [7.97, 8.06, 6.67], [4.13, 3.62, 0.84], [4.98, 6.41, 10.25], [0.42, 7.28, 7.93], [1.49, 4.06, 2.62], [10.4, 1.17, 1.03], [2.88, 9.05, 5.29], [2.37, 1.44, 6.69], [5.33, 2.78, 8.76], [5.06, 6.66, 7.04], [10.51, 7.65, 3.53], [1.19, 6.39, 0.59], [2.52, 9.07, 1.24], [4.72, 6.09, 3.35], [10.03, 10.58, 5.96], [9.37, 3.95, 0.0], [4.51, 3.41, 5.45], [2.1, 1.03, 3.3], [7.88, 4.93, 7.86], [10.58, 1.98, 8.45], [9.85, 3.07, 4.91], [2.05, 5.82, 5.15]], "O": [[9.75, 0.54, 9.88], [9.84, 9.48, 4.13], [1.44, 0.01, 5.21], [9.37, 3.65, 8.56], [4.76, 5.48, 1.52], [5.57, 4.46, 10.08], [8.27, 5.49, 10.0], [6.59, 6.67, 3.41], [7.93, 8.87, 8.7], [7.71, 9.93, 5.74], [1.68, 9.23, 10.0], [6.61, 7.29, 0.44], [8.37, 3.74, 3.57], [3.65, 10.36, 6.7], [6.85, 1.0, 2.73], [1.12, 5.73, 6.9], [4.19, 2.29, 7.12], [1.3, 7.75, 4.98], [8.97, 6.5, 2.75], [6.0, 0.56, 8.22], [7.32, 2.32, 9.64], [10.58, 4.84, 1.31], [0.8, 8.14, 1.76], [2.18, 8.34, 7.34], [3.87, 7.12, 5.14], [1.16, 0.31, 7.9], [3.03, 7.24, 0.45], [6.79, 0.03, 0.15], [5.93, 4.41, 4.34], [10.36, 7.32, 9.85], [4.87, 9.9, 4.54], [4.37, 8.93, 9.4], [8.98, 0.95, 7.48], [3.83, 6.21, 8.57], [3.48, 0.66, 9.2], [6.4, 6.56, 8.59], [5.97, 3.14, 2.01], [1.4, 6.12, 3.08], [6.15, 3.98, 7.36], [8.8, 8.25, 0.81], [9.15, 10.6, 1.93], [9.02, 6.66, 7.82], [2.97, 2.53, 2.23], [0.41, 2.23, 2.99], [5.79, 8.55, 6.77], [2.77, 9.71, 3.28], [3.0, 2.12, 4.84], [8.65, 2.5, 1.17], [0.35, 2.68, 10.38], [3.57, 4.92, 6.48], [4.32, 10.24, 1.22], [1.48, 0.29, 1.47], [8.9, 1.27, 4.55], [1.63, 3.05, 7.8], [3.35, 4.62, 3.92], [0.74, 4.28, 4.6], [7.01, 9.13, 2.84], [0.22, 1.93, 6.2], [2.42, 4.72, 0.98], [5.95, 1.87, 5.1], [10.0, 8.85, 6.98], [4.46, 7.97, 2.54], [6.91, 6.25, 6.17], [3.47, 3.59, 9.44], [8.76, 4.34, 6.03], [5.06, 1.89, 0.06], [1.36, 5.64, 9.32], [9.08, 7.14, 5.13]], "Ti": [[5.17, 9.57, 2.77], [2.49, 4.68, 8.28], [7.59, 7.58, 1.94], [2.62, 9.68, 8.61], [6.84, 1.81, 0.81], [8.42, 7.39, 9.84], [6.81, 2.69, 3.59], [8.33, 10.48, 3.44], [4.92, 10.53, 10.0]]}}, "density": {"method": "The volume that VASP's r²SCAN+rVV10 gave after the learned potential's quench.", "known_error": "It was 4% from the measured density (root mean square) in 45 oxide glasses and dense films.", "g_per_cm3": 8.26}, "thermal_conductivity": {"method": "Calculated by the harmonic theory of Allen and Feldman, in r²SCAN+rVV10 without spin, by our plane-wave PAW DFT code. That relaxed the cell's atoms again at its volume, to 0.003 eV/Å, and found its force constants by perturbation theory, at 500 eV and Γ. They were interpolated to 4×4×4 wavevectors, with the long-ranged forces of the Born charges. A mode's diffusivity sums its couplings to the others by the heat flux, and we gave that sum's delta function a Gaussian's standard deviation of 1.2 meV, which is four spacings of the lower half of the modes. The modes have Bose–Einstein statistics, and the structure is frozen at every temperature. Anharmonicity, the long free paths of sound waves, any electrons' heat and a film's interfaces are left out.", "known_error": "It usually reads low, and it failed its check on films. For about 55 bulk oxide glasses at room temperature, it gave a median 0.8 of the measured value, and 0.65 to 1.1 for eight in ten. About a quarter of those were measured as diffusivities, which we multiplied by our own heat capacities. For 19 oxide and nitride films the median was 0.8 too, but that range was 0.5 to 1.6, and it predicted the changes between one laboratory's films no better than assuming none. In–Zn and In–Ga–Zn oxides read 0.45 to 0.75, and no oxide of Hf or Zr could be checked. Other temperatures are nearly unchecked, and the cold values can be much lower still, as Si₃N₄'s was at 100 K.", "at_300_k_w_per_m_k": 0.884, "along_x_y_and_z_at_300_k_w_per_m_k": [0.829, 0.84, 0.983], "by_temperature_w_per_m_k": {"100 K": 0.406, "150 K": 0.578, "200 K": 0.713, "250 K": 0.812, "300 K": 0.884, "400 K": 0.974, "500 K": 1.03, "600 K": 1.06}}, "dielectric_response": {"method": "Perturbation theory in r²SCAN+rVV10 by our DFT code, on a shifted 2×2×2 mesh, with the ions' part from the harmonic modes at Γ. One soft mode can dominate that part in a cell.", "known_error": "These weren't themselves checked against measurements. In 356 oxide cells both constants were a median 2% above those of a method in VASP, whose static constant erred by about 25% against measured oxides. That one was 1.6 to 1.8 times too high for five of nine films with much La or Zr, and only 0.4 to 0.6 of the four highest measured constants, those of Nb₂O₅, SrTa₂O₆, LaLuO₃ and a bismuth borate.", "electronic_dielectric_constant": 4.75, "static_dielectric_constant": 23.7, "mean_born_charges_e": {"Hf": 5.17, "O": -2.54, "Ti": 4.83}}, "run_times": ["r²SCAN+rVV10 relaxation, perturbation theory with a field and Allen–Feldman sums in our DFT code (102 atoms): 933 s on 16 vCPUs (AMD EPYC)."]}